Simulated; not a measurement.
{"formula": "Cs2MgCd2Te4", "space_group": "C2/m", "property": "spin–orbit splittings at the band edges", "method": {"name": "r²SCAN with spin–orbit coupling", "program": "dft", "known_error": "In our tests on 11 semiconductors with no atom heavier than tellurium, r²SCAN's split-off energies were typically 5% under the measured ones (in Carrier and Wei, arXiv:cond-mat/0403409), while its gaps are usually too narrow, and its spin splittings have had only one test against measurement (Sakano et al., arXiv:1205.3005)."}, "notes": ["The bands, and so the gap, were made self-consistent with spin–orbit coupling, with no atom moved.", "The crystal has an inversion, which with time reversal keeps every level twofold, so no band's spins are split.", "Coordinates of k are in the reciprocal axes of the conventional cell.", "The remaining notes are on the crystal's structure and ground state.", "The gap in r²SCAN+rVV10 is typically 20 to 30% too narrow, by our tests.", "With spin–orbit coupling a gap in r²SCAN+rVV10 is usually too narrow, so it needn't be nearer the real one than the gap without."], "values": {"r²SCAN_gap_without_the_coupling_eV": 2.11, "r²SCAN_gap_with_the_coupling_eV": 1.91, "valence_top_at": "Γ", "conduction_bottom_at": "near k = (0.5, 0, −0.42)", "valence_spin_splitting_meV": 0, "valence_spin_splitting_coefficient_α_eV_Å": 0, "conduction_spin_splitting_meV": 0, "conduction_spin_splitting_coefficient_α_eV_Å": 0}, "structure": {"cell": {"a": 17.427, "b": 4.454, "c": 8.757, "beta": 107.32}, "sites": [["Cs", "4i", 0.1239, 0, 0.552], ["Mg", "2a", 0, 0, 0], ["Cd", "4i", 0.3298, 0, 0.0251], ["Te", "4i", 0.2047, 0, 0.1879], ["Te", "4i", 0.4882, 0, 0.2182]], "relaxed_in": "r²SCAN+rVV10", "starting_structure": "a calculated one from the Alexandria database"}, "ground_state": {"method": "r²SCAN+rVV10", "program": "dft", "energy_above_hull_meV_per_atom": 38, "magnetic_order": "none"}, "notes_on_the_results": {"notes": ["Without the coupling, neither edge is a threefold level that lies clear of the other bands, so no split-off energy is given."]}, "run_times": {"this_property": ["r²SCAN single point, 2 runs (9 atoms): 14 s (36 k-points) and 28 s (135 k-points) on 4 vCPUs (Intel Xeon).", "r²SCAN single point with band energies, 3 runs (9 atoms, 36 k-points): from 22 s (bands at 22 k-points) to 36 s (bands at 65 k-points) on 4 vCPUs (Intel Xeon), summing to 84 s.", "r²SCAN+SOC single point with band energies (9 atoms, 36 k-points, with a search for the band edges over many further k-points): 17 s on 16 vCPUs (Intel Xeon).", "Together these used 13 vCPU-minutes."]}}